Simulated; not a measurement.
{"formula": "YPdGa2", "space_group": "Cmcm", "property": "surface energy and work function", "of": {"face": "(0 0 1)", "termination": "Ga, with YPd at 1.28 Å beneath it as cut"}, "method": {"name": "r²SCAN on a slab", "program": "dft", "known_error": "In our r²SCAN tests, work functions were 0.2 eV too low on average and up to 0.7 (37 faces of 16 crystals), and five elements' mean surface energies within 21% of measurement; compounds' are untested."}, "notes": ["The surface stress is rough: in our test on one face of a metal, it went from 0.8 to 1.9 N/m with the mesh and the thickness.", "The cut breaks 17.9 Y–Ga (3.01 Å), 9.0 Pd–Ga (2.65 Å) and 4.5 Ga–Ga (2.67 Å) bonds per nm², for the two new faces together.", "The slab is bare and stoichiometric. A learned potential (PET-OMat) chose its cut and starting positions, from which r²SCAN relaxed it. A reconstruction may have been missed, and no other thickness was tried."], "structure": {"cell": {"a": 4.409, "b": 10.11, "c": 6.578}, "sites": [["Y", "4c", 0, 0.0888, 0.25], ["Pd", "4c", 0, 0.799, 0.25], ["Ga", "8f", 0, 0.3727, 0.0548]], "relaxed_in": "r²SCAN", "starting_structure": "a calculated one from the Materials Project", "slab": {"atoms": 16, "thickness_A": 13.2, "surface_cell": {"a": 4.41, "b": 5.52, "gamma": 66.4}}}, "values": {"surface_energy_J_per_m2": 1.47, "work_function_eV": 4.0, "tensile_surface_stress_averaged_over_directions_N_per_m": 1.0, "outer_atoms_move_out_from_slab_middle_A": {"Ga": -0.26}}, "ground_state": {"method": "r²SCAN", "program": "dft", "energy_above_hull_meV_per_atom": 0, "magnetic_order": "none"}, "run_times": {"this_property": ["The learned potential PET-OMat, first guess at the structure, which DFT may not use (8 atoms): 12 s on 4 vCPUs (AMD EPYC).", "The learned potential PET-OMat, screening and relaxations of candidate slabs, 3 runs (at most 112 atoms): from 29 s (1 face) to 2.3 min (13 faces) on 16 vCPUs, summing to 3.4 min.", "r²SCAN relaxation in a fixed cell, 5 runs (cell with vacuum): from 20 s (16 atoms, 81 k-points, 5 steps) to 34 s (24 atoms, 42 k-points, 5 steps) on 16 vCPUs (AMD EPYC), summing to 2.4 min.", "r²SCAN single point, 8 runs: from 12 s (8 atoms, 1,521 k-points) to 34 s (24 atoms, 90 k-points, cell with vacuum) on 16 vCPUs (AMD EPYC), summing to 3.1 min.", "Together these used 2.4 vCPU-hours.", "These runs were for 5 cuts of its faces together."]}}